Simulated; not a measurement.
{"formula": "Sr2Au4Zn3Ga", "space_group": "P-4m2", "property": "electric field gradients and quadrupole couplings", "method": {"name": "r²SCAN", "program": "dft", "known_error": "These runs use's own PAW data, which differ from the ground state's."}, "notes": ["The gradients are for atoms at rest. Vzz is the tensor's principal value of largest size. A coupling is the size of eQVzz/h, for the isotope's tabulated quadrupole moment Q (Stone, IAEA, INDC(NDS)-0833, 2021). A site's number counts its element's sites in the structure's order.", "Spin–orbit coupling is left out, which can move the gradients at and beside Au. In our tests it moved some heavy elements' by next to nothing, and Bi's in Bi₂Se₃ by over half."], "caution": "Some of these results are doubtful; see the notes after them.", "structure": {"cell": {"a": 4.585, "c": 10.132}, "sites": [["Sr", "2g", 0, 0.5, 0.2462], ["Au", "1a", 0, 0, 0], ["Au", "1b", 0.5, 0.5, 0], ["Au", "2g", 0, 0.5, 0.6248], ["Zn", "1c", 0.5, 0.5, 0.5], ["Zn", "2g", 0, 0.5, 0.877], ["Ga", "1d", 0, 0, 0.5]], "relaxed_in": "r²SCAN", "starting_structure": "a calculated one from the Alexandria database"}, "values": {"sites": {"Sr": {"Vzz_1e21_V_per_m2": 0.67, "asymmetry": 0.68, "isotope": "87Sr", "quadrupole_coupling_size_MHz": 4.94, "highest_NQR_line_MHz": 0.792}, "Au1": {"Vzz_1e21_V_per_m2": 19.3, "asymmetry": 0.0, "Vzz_axis": "along c", "isotope": "197Au", "quadrupole_coupling_size_MHz": 255, "highest_NQR_line_MHz": 128}, "Au2": {"Vzz_1e21_V_per_m2": 17.3, "asymmetry": 0.0, "Vzz_axis": "along c", "isotope": "197Au", "quadrupole_coupling_size_MHz": 229, "highest_NQR_line_MHz": 114}, "Au3": {"Vzz_1e21_V_per_m2": 9.05, "asymmetry": 0.28, "Vzz_axis": "at right angles to c", "isotope": "197Au", "quadrupole_coupling_size_MHz": 120, "highest_NQR_line_MHz": 60.6}, "Zn1": {"Vzz_1e21_V_per_m2": 2.68, "asymmetry": 0.0, "isotope": "67Zn", "quadrupole_coupling_size_MHz": 7.92, "highest_NQR_line_MHz": 2.38}, "Zn2": {"Vzz_1e21_V_per_m2": -2.49, "asymmetry": 0.06, "isotope": "67Zn", "quadrupole_coupling_size_MHz": 7.34, "highest_NQR_line_MHz": 2.2}, "Ga": {"Vzz_1e21_V_per_m2": -0.4, "asymmetry": 0.0, "isotope": "69Ga", "quadrupole_coupling_size_MHz": 1.67, "highest_NQR_line_MHz": 0.836}}}, "ground_state": {"method": "r²SCAN", "program": "dft", "energy_above_hull_meV_per_atom": 4, "magnetic_order": "none"}, "notes_on_the_results": {"notes": ["By Löwdin's projections in the DFT code, Au1's d orbitals hold 9.77 electrons, and dxy + dx²−y² − (dxz + dyz)/2 − dz² is 0.00, with z along the axis of Vzz; Au2's d orbitals hold 9.77 electrons, and dxy + dx²−y² − (dxz + dyz)/2 − dz² is 0.00, with z along the axis of Vzz; Au3's d orbitals hold 9.67 electrons, and dxy + dx²−y² − (dxz + dyz)/2 − dz² is −0.02, with z along the axis of Vzz. These counts move charge from anions to cations, so they compare only between sites with like neighbours, and to about 0.03 electron. A positive imbalance makes Vzz more positive, but uneven p orbitals, which aren't counted, often outweigh it.", "The gradient at Au1, Au2 and Au3 is less sure than the known error says. Those of linear gold(I) were 11 to 38% too small, and those of square-planar gold(III) up to 1.9 mm/s off, most of all where the measured one is near zero.", "At Sr, Zn1, Zn2 and Ga, a coarser mesh of k-points may change the gradient by up to a quarter, or by 0.04 × 10²¹ V/m² where it is small."]}, "run_times": {"this_property": ["r²SCAN single point with electric field gradients (10 atoms, 1,960 k-points): 5.2 min on 4 vCPUs (Intel Xeon).", "r²SCAN single point with electric field gradients on a coarser k-mesh as a check (10 atoms, 968 k-points): 66 s on 4 vCPUs (Intel Xeon).", "r²SCAN single point (10 atoms, 432 k-points): 46 s on 4 vCPUs (AMD EPYC).", "Together these used 28 vCPU-minutes."]}}